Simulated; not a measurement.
{"formula": "ZnS", "space_group": "R3m", "property": "point defect", "of": {"defect": "O on S's site", "site": ["S", "3a", 0, 0, 0.5834]}, "method": {"name": "r²SCAN supercell at one k-point, searched from several starting structures in PBEsol, corrected for its size, and set against HSE06's band edges", "program": "VASP 6.6.1, with our DFT code for the band edges and the permittivity, and pydefect 0.10.1 for the correction", "known_error": "This sort of defect wasn't checked systematically, but donors' levels deeper than 0.1 eV were 0.4 eV from measured ones on average, and anion vacancies' 0.6 eV; formation energies were 0.5 eV off for Schottky and Frenkel pairs, nearly all in halides, and a like calculation of neutral oxygen vacancies was 0.8 eV off."}, "notes": ["O₂ is taken as no richer than at 1000 K and 1 bar, and all else is at 0 K.", "An electron that might trap itself beside it wasn't sought. Only the nearest neighbours are listed, so longer bonds may be left out. HSE06 often makes so wide a gap too narrow, by a few tenths of an eV or, in the widest, by over 2 eV, so levels may lie further from one edge or both than is given, and one just inside the true gap may be missed. The edges' error also passes into the formation energies of charged states, and of those with a shallow or localised carrier.", "The remaining notes are on the crystal's structure and ground state.", "The gap in r²SCAN is typically 20 to 30% too narrow, by our tests."], "caution": "Some of these results are doubtful; see the notes after them.", "values": {"host_band_gap_eV": 3.42, "stable_charges": [0], "transition_levels": [], "formation_energy_with_fermi_level_at_valence_band_top_eV": {"0": 0.63, "-1": 4.25, "-2": 7.88}, "formation_energy_with_fermi_level_in_mid_gap_eV": 0.63, "growth_for_these_energies": {"favours_the_defect": "most", "chemical_potentials_from_elements_at_0_K_eV": {"O": -3.27, "S": -1.96}, "in_equilibrium_with": ["solid ZnO from the Materials Project"]}}, "structure": {"cell": {"a": 3.807, "c": 46.802}, "sites": [["Zn", "3a", 0, 0, 0], ["Zn", "3a", 0, 0, 0.1334], ["Zn", "3a", 0, 0, 0.2667], ["Zn", "3a", 0, 0, 0.4001], ["Zn", "3a", 0, 0, 0.5335], ["S", "3a", 0, 0, 0.0499], ["S", "3a", 0, 0, 0.1833], ["S", "3a", 0, 0, 0.3166], ["S", "3a", 0, 0, 0.45], ["S", "3a", 0, 0, 0.5834]], "relaxed_in": "r²SCAN", "starting_structure": "a measured one from the Crystallography Open Database"}, "ground_state": {"method": "r²SCAN", "program": "our DFT code", "energy_above_hull_meV_per_atom": 0, "magnetic_order": "none"}, "notes_on_the_results": {"notes": ["Charges from +2 to −2 were calculated, in a supercell of 70 atoms whose images lie 10.1 Å apart. There, at one k-point, VASP relaxed 19 defect structures with PBEsol, and then, with r²SCAN, the best at each charge that the defect held. A relaxation stops, often at its first step in the second functional, once it is predicted to gain under 4 meV more in the first or 8 meV in the second, and that gain is counted. One that runs out of steps may have up to 50 meV left. The size correction (after Kumagai and Oba) uses a static permittivity of 8.3 to 8.7 by axis. Of three sites it is on the one that is lowest at a charge of 0, by 0.01 and 0.02 eV in PBEsol. Its other charges were started only there, and on another site its levels may differ. Of the five sites that S has, only three were calculated.", "Aligned by the mean electrostatic potential, HSE06's valence-band top lies 0.46 eV below r²SCAN's, and its conduction-band bottom 0.19 eV above r²SCAN's, whose gap is 2.77 eV with the supercell's settings. Unless it is said below, a deep level stays put while those edges move, so its depth changes by that edge's shift.", "The defect is neutral at every Fermi level, with no level in the gap. No negative state was found to be stable in the gap (though the crossing (0/−1) lies only 0.20 eV inside the conduction band).", "At a charge of 0, it has 4 Zn at 2.06 Å, where S had 4 Zn at 2.33 Å.", "At a charge of −2 it or the atoms near it can rearrange, but the best such structure that was found misses being stable by 0.41 eV where it comes nearest: it has 3 Zn at 1.89 to 1.97 Å, where S had 4 Zn at 2.33 Å, and lies 1.1 Å off the site, and one Zn atom has moved 1.1 Å towards the defect's site.", "With the Fermi level at the valence-band top, the formation energy is 1.64 eV at a charge of +2. By these runs that charge is never stable, and in a larger cell the defect may not keep it.", "Another form of this crystal is 2 meV per atom lower, so this one may be unstable to a distortion that this supercell can't hold."]}, "run_times": {"this_property": ["Our DFT code, r²SCAN single point (10 atoms, 64 k-points): 6 s on 4 vCPUs (Intel Xeon).", "Our DFT code, HSE06 single point (10 atoms, 64 k-points): 31 s on 16 vCPUs (Intel Xeon).", "Our DFT code, r²SCAN single point with band energies (10 atoms, 121 k-points, bands at 4 k-points): 17 s on 4 vCPUs (Intel Xeon).", "Our DFT code, r²SCAN DFPT Γ-point phonons, permittivity and Born charges with their ground state (10 atoms, 100 k-points, 240-point k-mesh for the field's response in a reduced basis): 8.2 min on 16 vCPUs (Intel Xeon).", "pydefect, finite-size charge corrections, 17 runs: 2 to 3 s each on 4 vCPUs (AMD EPYC), summing to 35 s.", "Its runs, timed or not, include those on the perfect crystal, and any on an element, but not those behind its hull of competing phases."]}}